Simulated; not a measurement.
{"material": "perovskite LaLuO₃, as a (110) film at +2% biaxial strain", "wanted": "its permittivity, soft modes and gap, as a capacitor's dielectric", "series": ["perovskite LaMO₃, as a (110) film at +2% biaxial strain: M changes", "perovskite LaLuO₃, as a (hkl) film at +2% biaxial strain: the film's plane changes", "perovskite LaLuO₃, as a (110) film under biaxial strain: the strain changes"], "method": "Plane-wave PAW DFT in VASP 6.6.1 (a patched build, r10), at 0 K and without spin, in a neutral periodic cell, La₄Lu₄O₁₂. It has a cutoff of 600 eV, mostly the GW potentials, a correction for Pulay stress, and 16 k-points, moved a quarter of a step off Γ. The 4f shell of Lu is held in the core. The learned potential PET-MAD searched for distortions from 34 shaken starts, in 2 orientations, and PBEsol relaxed its lowest minimum. Each functional relaxed the atoms and the lattice itself, and went on downhill wherever a vibration at Γ was unstable, alone or with a strain, whose stiffness was taken from the learned potential. So only distortions with this cell's period were tried. The film is a bulk cell with no surfaces, which can stretch and shear out of its plane. Its strain is counted from the stress-free cell's lattice in the same functional, made cubic at its own volume, and is positive in tension. Force constants are by central differences: along all 57 directions in PBEsol, and along the soft and polar ones (11 in r²SCAN+rVV10 and 11 in the LDA) in the others, with PBEsol's between the rest. Optical permittivities and Born charges are by perturbation theory, which VASP doesn't have for meta-GGAs. So each permittivity that is labelled r²SCAN+rVV10 has that functional's structure and forces, but PBEsol's optical part and Born charges on that structure. For fields of 1 MV/cm, the atoms are relaxed at fixed strain under the field's forces on their zero-field Born charges, with the symmetry that the field leaves. Gaps are on a finer mesh through Γ. A hybrid's is for the r²SCAN+rVV10 structure, as PBEsol's gap there plus the hybrid's change from it on a coarse mesh. The dielectric-dependent hybrid is PBE0 with its share of exact exchange set to 1 over PBEsol's mean optical permittivity there.", "definitions": "Permittivities are relative and at fixed strain, for one domain with classical ions at 0 K, and have no part from moving walls, hopping defects or carriers. a, b and c are the conventional axes of the ideal perovskite structure, as this cell deforms them. Where it shears them, values along a, b and c are along the three perpendicular directions that lie nearest to them. A mean is a third of the trace. A numerical range is for every force constant being 0.1 eV/Å² stiffer or softer, and a permittivity is given as over a value where a direction that carries a dipole is too flat to resolve. The permittivity between two fields is the change in electric displacement over the change in field, each applied to the relaxed cell. An axis's soft mode is the lowest transverse vibration that gives at least a tenth of the ions' permittivity along it, or else the one that gives most. Where several give about a tenth, a slight change in the forces can change which that is. Even with no strain, a film's plane can split equal vibrations, and so their share. A negative frequency is an imaginary one. A polar distortion is one that allows a polarisation which the ions on their ideal sites wouldn't, and may be only a dopant's off-centring. Shifts are from the nearest ideal sites, less the anions' mean shift. Their polarisation has no part from the electrons, and includes that of the atoms that move around a dopant or vacancy, which isn't ferroelectricity. Space groups hold within 0.012 Å, and coordinations are Hoppe's effective ones. A cell's framework is the bonds of the cations on Lu's sites, up to 1.3 times each one's mean length. The cell counts as its phase while it keeps most of the ideal framework's bonds, gains few others, and keeps roughly its shape, so it may be tilted, distorted, or rebuilt around a dopant.", "known_errors": ["Against measurements, where the first method is judged by marks that were set beforehand. In these checks alone, a cell with any polar distortion counts as having a 1/ε of 0, since none of the measured crystals is ferroelectric.", "1/ε of zirconates, hafnates, scandates and like perovskites at room temperature, in r²SCAN+rVV10, PBEsol and the LDA: 22 values are off by a mean 10%, 13% and 11%, or with signs −2.5%, −8% and −2.3% (mark 20%). That passes.", "1/ε between undoped oxides or their axes, in r²SCAN+rVV10, PBEsol and the LDA: 20 changes are off by 23%, 24% and 26% of their mean size (mark 50%); the sign is right in 20, 20 and 20 of 20 (mark 80%). That passes. Scored again afterwards, with each polar cell's own permittivity: 20 changes are off by 24%, 26% and 26% of their mean size; the sign is right in 20, 19 and 20 of 20.", "Anatase's soft mode under strain, with no measurement on strained rutile, in r²SCAN+rVV10, PBEsol and the LDA: 3 changes are off by 113%, 121% and 62% of their mean size (mark 50%); the sign is right in 3, 3 and 3 of 3 (mark 100%). That misses.", "The permittivity in a field has no check against measurements for such oxides.", "Undoped oxides' soft modes at room temperature, in r²SCAN+rVV10, PBEsol and the LDA: 11 values are off by a mean 17%, 27% and 15%, or with signs −14%, −27% and −9% (mark 15%). That misses.", "Lattice constants from rutile to RuO₂, IrO₂ and SnO₂, in r²SCAN+rVV10, PBEsol and the LDA: 6 changes are off by 10%, 17% and 16% of their mean size (mark 20%); the sign is right in 6, 6 and 6 of 6 (mark 100%). That passes.", "Undoped oxides' lattice constants at room temperature, in r²SCAN+rVV10, PBEsol and the LDA: 12 values are off by a mean 0.2%, 0.3% and 1.2%, or with signs −0.2%, −0.3% and −1.2% (mark 0.5%). That passes.", "Undoped oxides' optical permittivity, which for the first method is PBEsol's on its structure, in r²SCAN+rVV10, PBEsol and the LDA: 7 values are off by a mean 15%, 16% and 15%, or with signs 15%, 16% and 15% (mark 10%). That misses.", "Undoped oxides' gaps, mostly optical ones, in HSE06, the dielectric-dependent hybrid, r²SCAN+rVV10, PBEsol and the LDA: 18 values are off by a mean 8%, 6%, 29%, 42% and 40%, or with signs −2.6%, 3.0%, −29%, −42% and −40% (mark 10%); 11 changes are off by 38%, 20%, 38%, 48% and 43% of their mean size (mark 50%); the sign is right in 10, 11, 10, 9 and 10 of 11 (mark 80%). That passes.", "A ferroelectric cell's permittivity is that of one frozen domain. So a dopant or strain that makes it more polar can lower it here, and yet raise it at room temperature, by bringing the Curie point nearer. No such permittivity has a check against measurements.", "A finer k-mesh moved a soft mode's force constant by up to 0.1 eV/Å² in rutile, anatase and SrTiO₃, which is about 3% of a permittivity of 100, and 30% of one of 1,000. Equivalent axes can differ by as much. Four cases were repeated whole on finer meshes, which moved their gaps by under 1%.", "In the first 63 repeats in Quantum ESPRESSO, with other potentials, PBEsol's 1/ε differed by a median 3%. Soft crystals differed more: KTaO₃'s permittivity was about 330 here and 2,500 there, and BaO's 109 and 75.", "The learned potential slightly favours polar forms. Of the first 135 cells that were searched again from another seed, two ended lower, by 1 and 4 meV per formula unit. "], "static_permittivity_normal_to_the_film": {"r²SCAN+rVV10": 28.9, "PBEsol": 29.6, "LDA": 28.3}, "static_permittivity_along_a_b_c": {"r²SCAN+rVV10": [27.4, 27.4, 34.4], "PBEsol": [28.1, 28.1, 36.4], "LDA": [26.6, 26.6, 34.8]}, "mean_static_permittivity": {"r²SCAN+rVV10": 29.7, "PBEsol": 30.9, "LDA": 29.4}, "principal_static_permittivities": {"r²SCAN+rVV10": [25.9, 28.9, 34.4], "PBEsol": [26.6, 29.6, 36.4], "LDA": [25.0, 28.3, 34.8]}, "optical_permittivity_along_a_b_c": {"PBEsol on the r²SCAN+rVV10 structure": [4.69, 4.69, 4.51], "PBEsol": [4.69, 4.69, 4.49], "LDA": [4.71, 4.71, 4.51]}, "normal to the film": {"static_permittivity's_numerical_range": {"r²SCAN+rVV10": [28.2, 29.7], "PBEsol": [28.9, 30.5], "LDA": [27.6, 29.1]}, "permittivity_between_fields_of_±1_MV_per_cm": {"r²SCAN+rVV10": 29.1, "PBEsol": 29.9, "LDA": 28.4}, "polarisation_gained_in_each_field_uC_per_cm2": {"r²SCAN+rVV10": [2.49, 2.49], "PBEsol": [2.56, 2.56], "LDA": [2.42, 2.42]}, "energy_stored_in_each_field_J_per_cm3": {"r²SCAN+rVV10": [1.26, 1.26], "PBEsol": [1.29, 1.29], "LDA": [1.22, 1.22]}}, "soft_mode_along_a_b_c_per_cm": {"r²SCAN+rVV10": [130, 130, 90], "PBEsol": [128, 128, 86], "LDA": [132, 132, 90]}, "its_share_of_the_ions'_permittivity": {"r²SCAN+rVV10": [0.21, 0.21, 0.33], "PBEsol": [0.21, 0.21, 0.37], "LDA": [0.22, 0.22, 0.34]}, "the_cell's_lowest_and_highest_optical_vibration_per_cm": {"PBEsol": [78, 631]}, "gap_eV": {"r²SCAN+rVV10": 5.12, "PBEsol": 4.51, "LDA": 4.45, "HSE06": 6.62, "dielectric-dependent hybrid": 7.01}, "dielectric-dependent_hybrid's_share_of_exact_exchange": 0.216, "space_group": {"r²SCAN+rVV10": "Pnma", "PBEsol": "Pnma", "LDA": "Pnma"}, "a_b_c_A": {"r²SCAN+rVV10": [4.141, 4.141, 4.233], "PBEsol": [4.128, 4.128, 4.221], "LDA": [4.095, 4.095, 4.187]}, "angles_deg": {"r²SCAN+rVV10": [90.0, 90.0, 92.6], "PBEsol": [90.0, 90.0, 92.6], "LDA": [90.0, 90.0, 92.6]}, "volume_per_formula_unit_A3": {"r²SCAN+rVV10": 72.5, "PBEsol": 71.84, "LDA": 70.13}, "mean_polar_shift_of_Lu_along_a_b_c_A": {"r²SCAN+rVV10": [0.0, 0.0, 0.0], "PBEsol": [0.0, 0.0, 0.0], "LDA": [0.0, 0.0, 0.0]}, "mean_angle_at_the_anions_that_join_octahedra_deg": {"r²SCAN+rVV10": 142.9, "PBEsol": 142.2, "LDA": 142.4}, "as_a_film": {"normal_along_a_b_c": [0.71, 0.71, 0.0], "mean_stress_in_the_plane_GPa": {"r²SCAN+rVV10": 3.0, "PBEsol": 2.7, "LDA": 3.0}, "energy_over_the_stress-free_cell_meV_per_formula_unit": {"r²SCAN+rVV10": 19.5, "PBEsol": 17.3, "LDA": 20.4}}, "what_explains_them_in_r²SCAN+rVV10": {"by_element": {"La": {"mean_bond_A": 2.487, "shortest_bond_A": 2.37, "coordination": 5.7, "largest_shift_A": 0.31, "mean_PBEsol_born_charge_along_a_b_c_e": [4.3, 4.3, 3.77]}, "Lu": {"mean_bond_A": 2.199, "shortest_bond_A": 2.175, "coordination": 6.0, "largest_shift_A": 0.0, "mean_PBEsol_born_charge_along_a_b_c_e": [3.84, 3.84, 3.8]}, "O": {"largest_shift_A": 0.72, "mean_PBEsol_born_charge_along_a_b_c_e": [-2.71, -2.71, -2.52]}}, "framework's_bonds": {"ideal": 24, "lost": 0, "new": 0}, "valence_edge": {"over_the_mean_potential_at_the_oxygen_cores_eV": 121.39, "elements'_shares": {"O": 0.88, "Lu": 0.07, "La": 0.05}}, "conduction_edge": {"over_the_mean_potential_at_the_oxygen_cores_eV": 126.51, "elements'_shares": {"La": 0.72, "Lu": 0.25}}}, "changes": {"from": "perovskite LaLuO₃, as a (110) film at 0% biaxial strain", "1000 over the static permittivity normal to the film": {"r²SCAN+rVV10": 2.4, "PBEsol": 4.2, "LDA": 3.5, "methods_agree_on_the_sign": "yes"}, "1000 over the mean static permittivity": {"r²SCAN+rVV10": 0.1, "PBEsol": 1.1, "LDA": 0.6, "methods_agree_on_the_sign": "too close to tell"}, "the permittivity between fields of ±1 MV/cm normal to the film": {"r²SCAN+rVV10": -1.9, "PBEsol": -4.1, "LDA": -3.2, "methods_agree_on_the_sign": "yes"}, "the gap, in eV": {"r²SCAN+rVV10": 0.0, "PBEsol": 0.0, "LDA": 0.0, "HSE06": 0.07, "dielectric-dependent hybrid": 0.07, "methods_agree_on_the_sign": "too close to tell"}}, "a_further_search": "A search three times as long as the first, from another seed, ended no more than 0.5 meV per formula unit lower in PBEsol.", "r²SCAN+rVV10_structure": {"cell_A": [[4.046, 4.046, 0.0], [4.233, -4.233, 0.0], [0.0, 0.0, -8.466]], "fractional_positions": {"La": "0.0169 0.9507 0.5000; 0.9831 0.0493 0.0000; 0.4831 0.4507 0.5000; 0.5169 0.5493 0.0000", "Lu": "0.0000 0.5000 0.7500; 0.0000 0.5000 0.2500; 0.5000 0.0000 0.7500; 0.5000 0.0000 0.2500", "O": "0.8848 0.5468 0.5000; 0.1152 0.4532 0.0000; 0.1957 0.1985 0.6866; 0.6152 0.0468 0.5000; 0.1957 0.1985 0.3134; 0.3848 0.9532 0.0000; 0.3043 0.6985 0.6866; 0.3043 0.6985 0.3134; 0.6957 0.3015 0.8134; 0.8043 0.8015 0.8134; 0.6957 0.3015 0.1866; 0.8043 0.8015 0.1866"}}, "run_times": ["a search with the learned potential PET-MAD, 3 runs (20 atoms): 66 to 116 s each on 16 vCPUs (AMD EPYC, Intel Xeon).", "PBEsol relaxation in VASP, 5 runs (20 atoms): 126 to 284 s each on 16 vCPUs (AMD EPYC, Intel Xeon).", "PBEsol forces on displaced atoms in VASP, 4 runs (20 atoms): 578 to 1,039 s each on 16 vCPUs (AMD EPYC, Intel Xeon).", "r²SCAN+rVV10 relaxation in VASP, 2 runs (20 atoms): 884 to 923 s each on 16 vCPUs (AMD EPYC).", "PBEsol permittivity and Born charges by perturbation theory in VASP, 3 runs (20 atoms): 703 to 922 s each on 16 vCPUs (AMD EPYC).", "r²SCAN+rVV10 forces on displaced atoms in VASP, 4 runs (20 atoms): 862 to 1,189 s each on 16 vCPUs (AMD EPYC, Intel Xeon).", "r²SCAN+rVV10 relaxation under constant forces in VASP (20 atoms): 1,233 s on 16 vCPUs (Intel Xeon).", "r²SCAN+rVV10 levels on a fine mesh in VASP (20 atoms): 419 s on 16 vCPUs (AMD EPYC).", "PBEsol relaxation under constant forces in VASP (20 atoms): 186 s on 16 vCPUs (AMD EPYC).", "PBEsol levels on a fine mesh in VASP, 3 runs (20 atoms): 170 to 203 s each on 16 vCPUs (AMD EPYC).", "LDA relaxation in VASP, 2 runs (20 atoms): 186 to 355 s each on 16 vCPUs (AMD EPYC, Intel Xeon).", "LDA forces on displaced atoms in VASP, 2 runs (20 atoms): 530 to 829 s each on 16 vCPUs (Intel Xeon).", "LDA permittivity and Born charges by perturbation theory in VASP (20 atoms): 832 s on 16 vCPUs (Intel Xeon).", "LDA relaxation under constant forces in VASP (20 atoms): 269 s on 16 vCPUs (AMD EPYC).", "LDA levels on a fine mesh in VASP (20 atoms): 236 s on 16 vCPUs (AMD EPYC).", "HSE06 single point in VASP, 2 runs (20 atoms): 551 to 566 s each on 32 vCPUs (AMD EPYC).", "dielectric-dependent hybrid single point in VASP (20 atoms): 361 s on 32 vCPUs (AMD EPYC)."]}